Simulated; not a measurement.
{"formula": "CoAu4Zn5", "space_group": "P4/mmm", "property": "magnetic ground state among collinear orders", "method": {"name": "r²SCAN", "program": "dft", "known_error": "On metals of V to Ni other than oxides and halides in our tests, it told rightly whether a magnet has a net moment or is an antiferromagnet in 82 of 96, made strong magnets' net moments 14% too large on average, and gave moments to 13 of 22 that have no magnetic order. Its competing phases and elements may have used any of our builds. Put on one zero, their energies agreed within 0.13 meV per atom in nine of ten, but about one magnetic run in fifty ended in another state."}, "notes": ["The moments are spins alone, and a site's is that within a sphere whose radius is about 0.4 of its atom's shortest bond.", "The values with spin–orbit coupling rest on a further run, with no atom moved and the spins started along c. All the others leave it out.", "r²SCAN puts the magnetic metals Cr, Fe and Co too low in energy beside many of their compounds, so one that has been made can seem unstable, most of all where that element is among its competing phases.", "Plain r²SCAN's moments in the antiferromagnetic metals that we tested were about right where the measured ones are large, but 1 to 2 μB too high where those are about 2 μB or less. Plain r²SCAN also gives moments, small or large, to many metals that have no magnetic order."], "caution": "Some of these results are doubtful; see the notes after them.", "structure": {"cell": {"a": 3.119, "c": 15.353}, "sites": [["Co", "1a", 0, 0, 0], ["Au", "2g", 0, 0, 0.1879], ["Au", "2g", 0, 0, 0.395], ["Zn", "1d", 0.5, 0.5, 0.5], ["Zn", "2h", 0.5, 0.5, 0.0844], ["Zn", "2h", 0.5, 0.5, 0.2921]], "relaxed_in": "r²SCAN", "starting_structure": "a calculated one from the Alexandria database"}, "values": {"magnetic_order": "antiferromagnetic", "kind_of_order_is_decided_in_this_method": true, "net_moment_μB_per_formula_unit": 0.0, "site_moments_μB": {"Co": [1.63, -1.63]}, "with_spin_orbit": {"sizes_of_spin_moments_μB": {"Co": 1.64}}, "without_it_on_the_same_k_points": {"sizes_of_spin_moments_μB": {"Co": 1.64}}, "list_of_orders": [{"order": "spins opposed in all of the Co–Co pairs at 3.11 Å, none at 4.40 Å and all at 15.37 Å", "energy_meV_per_magnetic_atom": -73}, {"order": "the ground state's order (spins opposed in all of the Co–Co pairs at 3.11 Å, none at 4.40 Å and none at 15.37 Å)", "energy_meV_per_magnetic_atom": -73}, {"order": "spins opposed in half of the Co–Co pairs at 3.11 Å, all at 4.40 Å and none at 15.37 Å", "energy_meV_per_magnetic_atom": -59}, {"order": "spins opposed in half of the Co–Co pairs at 3.11 Å, all at 4.40 Å and all at 15.37 Å", "energy_meV_per_magnetic_atom": -57}, {"order": "parallel spins", "energy_meV_per_magnetic_atom": 0}]}, "ground_state": {"method": "r²SCAN", "program": "dft", "energy_above_hull_meV_per_atom": 32}, "notes_on_the_results": {"notes": ["By their coarse meshes of k-points, the list's energies can be several meV off.", "Spins are opposed in all of the Co–Co pairs at 3.12 Å and in none at 4.41 Å. The spins form alternating (110) layers, 2.2 Å apart.", "This is the lowest state found from 12 collinear starts. The list's distances and energies, per Co, are from rougher runs with fewer k-points, on the structure relaxed from parallel spins. With the two compared states relaxed and with the full k-points, this state lies 84 meV per Co below parallel spins. The order that is lowest in the list has no final run to set against this one, so the pattern of the opposed spins is in doubt. The list leaves out further states, from −22 up."]}}